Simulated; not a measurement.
{"property": "core-level binding energies and their shifts (XPS)", "surface": "bare C54-TiSi₂(001)", "species": "Zr(NMe2)4 (tetrakis(dimethylamido)zirconium), adsorbed whole. Its Zr is bonded to 1 Si of the surface; 3 of its N are each bonded to 1 Ti of the surface. Within the slab 1 Si–Si and 3 Si–Ti bonds opened and 1 Si–Ti and 1 Si–Si bonds formed.", "structure_from": "r²SCAN+rVV10 in our DFT code relaxed it, after a search with a learned potential. It's the lowest structure found in which the adsorbate stays whole, and its reactions, which may lead lower, weren't searched for. In that functional it lies at -3.63 eV from the clean slab and the free adsorbate.", "series": ["Core levels after adsorption of compounds of Zr on bare C54-TiSi₂(001), changing the ligands", "Core levels after adsorption of the compounds M(NMe2)4 on bare C54-TiSi₂(001), changing the central atom M", "Core levels after adsorption of Zr(NMe2)4 on bare silicides and aluminides, changing the compound"], "slab": "The slab was cut from the bulk crystal, with 4 atomic layers. The lowest 2 are held at the bulk's places. Here its cell has 32 Ti, 64 Si, Zr, 8 C, 4 N and 24 H in all, on 1.57 nm², which makes 0.64 of the added species per nm². This four-layer slab takes a slight (2×1) distortion, which is calculated and not a measured one. The clean face is metastable, as a rearranged form of a slab of 96 atoms lies about 1.1 eV lower in r²SCAN+rVV10.", "definition": "A binding energy is the energy that takes one electron out of that atom's core shell, with the other electrons relaxed and the nuclei held, as in the main line of an X-ray photoelectron spectrum (XPS). It counts from the Fermi level. For a shift from a gas, the clean face's work function is added. A shift is this line less the other, so that a positive one is a higher binding energy. Its initial-state part is the change in the depth of the shell's Kohn–Sham level without a hole, and its final-state part is the rest, which is negative where the hole is better screened. Satellites, multiplets and vibrations are left out.", "method": "Plane-wave PAW DFT in VASP 6.6.1, in r²SCAN, RPBE and PBEsol, all on that one structure, with a cutoff of 450 eV, real-space projectors, Gaussian smearing of 0.15 eV, a Γ-centred 3×3 mesh, and the Coulomb kernel cut off across the vacuum. The PAW files are Ti_sv, Si_GW, Zr_sv, C, N_GW and H. Each energy is the difference of two self-consistent total energies, with and without the hole (ΔSCF). The hole is spherical and has no spin, and the rest of the core is frozen. The runs have no spin. The electron goes to the Fermi level. Our own classical correction, for a charge and its mirror image with the calculated dipole, takes out the repulsion of the hole's periodic images. Charges are Bader's, from critic2, and count the hole's own. They're only a rough guide to a shift, since a hole makes its atom's basin swell, and the border between two atoms of one element moves easily. So a species' gain of Bader electrons overstates what the hole draws from the slab, most of all where its atom is bonded to the surface. A bond here is a distance within about 0.4 Å of the sum of two covalent radii.", "scale": "The calculation gives only differences, so each functional is made to match one measured line of each element, which no shift depends on: Zr 3d5/2 at 178.8 eV from the Fermi level in zirconium (as given by the X-Ray Data Booklet); N 1s at 405.52 eV in NH3 gas (as given by Jana and Herbert, 2023); C 1s at 290.84 eV in CH4 gas (as given by Wang and Chong, 2025); Ti 2p3/2 at 453.8 eV from the Fermi level in titanium (as given by the X-Ray Data Booklet); Si 2p3/2 at 107.1 eV in SiH4 gas (our estimate from the 107.3 eV that Ozaki et al., 2016 give for Si 2p, which we take for the doublet's centre).", "known_errors": "Our lab check was on faces of metals, clean and with atoms or small molecules. r²SCAN missed 19 measured shifts of the substrate's own top atoms by 0.07 eV on average, or 20% of their mean size (RPBE by 0.06 eV and PBEsol by 0.06 eV), and by 0.1 at most, and had the right sign in 15 of the 15 of 0.2 eV or more. It missed 34 binding energies by 0.20 eV on average, or 0.05% (RPBE by 0.26 eV and PBEsol by 0.27 eV), and by 0.7 at most. In a change of those from one species or surface to another it missed by 0.29 eV, or 23% of the changes' mean size. That met our own marks. It had no case like this one, with such a species on this sort of substrate, so these values' errors may be larger. A transition metal's own line in a compound is less sure: r²SCAN missed 6 measured shifts of Ti, Cr, Fe and Co between gases by 0.45 eV on average, or 18% (HSE06 by 0.30 eV). The scale of Zr and Ti is set in a metallic crystal, and carries over to other materials less well. On such scales r²SCAN's binding energies of gases were off from measurements by -0.1 to +0.1 eV for Sn, -1.2 to -0.3 eV for Ti, -1.1 to -0.3 eV for Cr, +0.3 to +0.4 eV for Fe and +0.2 to +0.9 eV for Co (at most 0.3%), and no other element was tested. A distance between such a line and another element's has that error too, and shifts between like compounds should be surer. On the molecules by which we chose the PAW files, r²SCAN's shifts differed on average from those of all-electron PySCF, whose whole core relaxes, by 0.05 eV for Zr (2%; 4 molecules; 0.05 eV in the final-state part alone), 0.04 eV for N (1%; 8 molecules; 0.02 eV in the final-state part alone), 0.05 eV for C (1%; 10 molecules; 0.03 eV in the final-state part alone), 0.09 eV for Ti (3%; 3 molecules; 0.10 eV in the final-state part alone) and 0.18 eV for Si (7%; 6 molecules; 0.11 eV in the final-state part alone). In tests on Al, Cu or Ru, a line moved by 0.02 eV on average and 0.07 at most with the holes twice as far apart, at the same coverage (6 holes, in PBEsol); by 0.01 eV on average and 0.02 at most with a finer k-mesh (6 holes, in PBEsol); by 0.04 eV on average and 0.14 at most with a cutoff of 600 eV and exact projectors (6 holes, in r²SCAN). At the top of a tall species the holes' distance moved one by 0.11 eV. No thicker slab of a metal was tested. No shift of a surface species from a free molecule was checked against measurements, and such a one also has the error of the face's vacuum level. The lines are for this coverage, and include the field of the species in the other cells. In three PBEsol tests outside metals, a quarter of the coverage moved a line by 0.14 to 0.37 eV, or 14 to 27% of the species' change to the vacuum level. A line also depends on its structure: bonds 0.02 Å shorter moved one molecule's Hf 4f by 0.22 eV.", "substrate": {"about": "Its own lines are of a hole in a supercell of 108 atoms of the bulk crystal, at the slab's calculated lattice. The scales' crystals have lattices of their own, so even a pure metal's line can differ a little from the one that sets its scale.", "binding_energy_eV": {"Ti 2p3/2": {"r²SCAN": 453.35, "RPBE": 453.39, "PBEsol": 453.36}, "Si 2p3/2": {"r²SCAN": 98.97, "RPBE": 99.08, "PBEsol": 99.16}}, "clean_face's_work_function_eV": {"r²SCAN": 3.76, "RPBE": 3.66, "PBEsol": 3.84}, "work_function_with_the_species_in_r²SCAN_eV": 3.11}, "lines": [{"line": "Zr 3d5/2", "atom": "Zr1", "which_is": "Zr in Zr(NMe2)4, bonded to 4 N, and to Si of the surface", "atoms_like_it_with_itself": 1, "bond_lengths_ang": {"N": [2.11, 2.26, 2.27, 2.28], "surface Si": [2.69]}, "height_over_the_clean_face's_outermost_heavy_atom_ang": 2.4, "binding_energy_eV": {"r²SCAN": 180.53, "RPBE": 180.37, "PBEsol": 180.29}, "shifts": [{"from": "free Zr(NMe2)4's Zr bonded to 4 N", "eV": {"r²SCAN": -0.93, "RPBE": -1.0, "PBEsol": -0.8}, "initial-state_part_in_r²SCAN_eV": 1.88, "final-state_part_in_r²SCAN_eV": -2.81}], "in_r²SCAN": {"bader_charge_without_and_with_the_hole_e": [2.2, 1.84], "species'_gain_of_bader_electrons_with_the_hole": 1.09, "correction_for_the_hole's_images_already_included_eV": 0.0}}, {"line": "N 1s", "atom": "N2", "which_is": "N in Zr(NMe2)4, bonded to 2 C and Zr, and to Ti of the surface", "atoms_like_it_with_itself": 3, "bond_lengths_ang": {"C": [1.47, 1.48], "Zr": [2.26], "surface Ti": [2.18]}, "height_over_the_clean_face's_outermost_heavy_atom_ang": 2.2, "binding_energy_eV": {"r²SCAN": 398.75, "RPBE": 398.72, "PBEsol": 398.87}, "shifts": [{"from": "free Zr(NMe2)4's N bonded to 2 C and Zr", "eV": {"r²SCAN": -0.34, "RPBE": -0.41, "PBEsol": -0.3}, "initial-state_part_in_r²SCAN_eV": 1.6, "final-state_part_in_r²SCAN_eV": -1.94}], "in_r²SCAN": {"bader_charge_without_and_with_the_hole_e": [-1.3, -1.23], "species'_gain_of_bader_electrons_with_the_hole": 0.55, "range_of_the_like_atoms'_initial-state_shifts_from_this_one_eV": [0.0, 0.07], "correction_for_the_hole's_images_already_included_eV": -0.01}}, {"line": "C 1s", "atom": "C3", "which_is": "C in Zr(NMe2)4, bonded to 3 H and N", "atoms_like_it_with_itself": 8, "bond_lengths_ang": {"H": [1.09, 1.1, 1.1], "N": [1.48]}, "height_over_the_clean_face's_outermost_heavy_atom_ang": 3.1, "binding_energy_eV": {"r²SCAN": 285.92, "RPBE": 285.85, "PBEsol": 285.81}, "shifts": [{"from": "free Zr(NMe2)4's C bonded to 3 H and N (the mean of 8 such atoms, at 290.89 eV in r²SCAN, which lie from 290.81 to 290.98)", "eV": {"r²SCAN": -1.21, "RPBE": -1.31, "PBEsol": -1.21}, "initial-state_part_in_r²SCAN_eV": 0.77, "final-state_part_in_r²SCAN_eV": -1.98}], "in_r²SCAN": {"bader_charge_without_and_with_the_hole_e": [0.25, -0.81], "species'_gain_of_bader_electrons_with_the_hole": 0.51, "range_of_the_like_atoms'_initial-state_shifts_from_this_one_eV": [-0.11, 0.06], "correction_for_the_hole's_images_already_included_eV": -0.03}}, {"line": "N 1s", "atom": "N4", "which_is": "N in Zr(NMe2)4, bonded to 2 C and Zr", "atoms_like_it_with_itself": 1, "bond_lengths_ang": {"C": [1.45, 1.45], "Zr": [2.11]}, "height_over_the_clean_face's_outermost_heavy_atom_ang": 4.5, "doubt": "With a hole in every cell the work function is under 2 eV, so the species probably draws too many electrons. In one such test, putting the holes twice as far apart cut those by 30%, and the line by 0.11 eV. The hole draws much of an electron from the slab, although it lies over 4 Å above the surface. That state may be weak in a spectrum, whose main line would then lie higher.", "binding_energy_eV": {"r²SCAN": 398.24, "RPBE": 398.2, "PBEsol": 398.37}, "shifts": [{"from": "free Zr(NMe2)4's N bonded to 2 C and Zr", "eV": {"r²SCAN": -0.84, "RPBE": -0.93, "PBEsol": -0.8}, "initial-state_part_in_r²SCAN_eV": 0.91, "final-state_part_in_r²SCAN_eV": -1.75}], "in_r²SCAN": {"bader_charge_without_and_with_the_hole_e": [-1.27, -1.19], "species'_gain_of_bader_electrons_with_the_hole": 0.69, "correction_for_the_hole's_images_already_included_eV": -0.1}}, {"line": "Ti 2p3/2", "atom": "Ti5", "which_is": "surface Ti bonded to 7 Si, and to N of the species", "atoms_like_it_with_itself": 2, "bond_lengths_ang": {"Si": "2.60 to 2.83", "species N": [2.18]}, "height_over_the_clean_face's_outermost_heavy_atom_ang": 0.1, "binding_energy_eV": {"r²SCAN": 454.07, "RPBE": 454.06, "PBEsol": 454.03}, "shifts": [{"from": "the substrate's own line", "eV": {"r²SCAN": 0.72, "RPBE": 0.66, "PBEsol": 0.67}, "initial-state_part_in_r²SCAN_eV": 1.01, "final-state_part_in_r²SCAN_eV": -0.29}], "in_r²SCAN": {"bader_charge_without_and_with_the_hole_e": [1.36, 0.96], "range_of_the_like_atoms'_initial-state_shifts_from_this_one_eV": [0.0, 0.08], "correction_for_the_hole's_images_already_included_eV": 0.0}}, {"line": "Si 2p3/2", "atom": "Si6", "which_is": "surface Si bonded to Si and 4 Ti, and to Zr of the species", "atoms_like_it_with_itself": 1, "bond_lengths_ang": {"Si": [2.38], "Ti": [2.43, 2.61, 2.69, 2.69], "species Zr": [2.69]}, "height_over_the_clean_face's_outermost_heavy_atom_ang": -0.3, "binding_energy_eV": {"r²SCAN": 98.67, "RPBE": 98.8, "PBEsol": 98.9}, "shifts": [{"from": "the substrate's own line", "eV": {"r²SCAN": -0.3, "RPBE": -0.27, "PBEsol": -0.26}, "initial-state_part_in_r²SCAN_eV": -0.27, "final-state_part_in_r²SCAN_eV": -0.03}], "in_r²SCAN": {"bader_charge_without_and_with_the_hole_e": [-0.94, -1.43], "correction_for_the_hole's_images_already_included_eV": 0.0}}, {"line": "Ti 2p3/2", "atom": "Ti7", "which_is": "surface Ti bonded to 8 Si, and to N of the species", "atoms_like_it_with_itself": 1, "bond_lengths_ang": {"Si": "2.62 to 2.87", "species N": [2.22]}, "height_over_the_clean_face's_outermost_heavy_atom_ang": 0.2, "binding_energy_eV": {"r²SCAN": 454.05, "RPBE": 454.03, "PBEsol": 454.0}, "shifts": [{"from": "the substrate's own line", "eV": {"r²SCAN": 0.7, "RPBE": 0.64, "PBEsol": 0.64}, "initial-state_part_in_r²SCAN_eV": 1.0, "final-state_part_in_r²SCAN_eV": -0.3}], "in_r²SCAN": {"bader_charge_without_and_with_the_hole_e": [1.35, 0.95], "correction_for_the_hole's_images_already_included_eV": 0.0}}], "agreement_of_the_functionals": {"shifts_whose_sign_they_agree_on": 7, "shifts_whose_sign_they_disagree_on": 0, "their_mean_span": "0.10 eV, or 14% of the shifts' mean size"}, "clean_face's_top_atoms'_binding_energies_in_r²SCAN_eV": ["Si bonded to 2 Si and 4 Ti, 0.1 Å deep: 99.04", "Ti bonded to 8 Si, 0.1 Å deep: 453.74", "Ti bonded to 10 Si, 2.2 Å deep: 453.35", "Ti bonded to 10 Si, 2.1 Å deep: 453.68", "Si bonded to 2 Si and 5 Ti, 2.2 Å deep: 99.11"], "structure": {"about": "In Å, with z along the outward normal. The atoms with lines are numbered, and the rest of the species and the slab's nearest atoms follow.", "cell_ang": [[12.547, 0.0, 0.0], [-1.763, 12.492, 0.0], [0.0, 0.0, 23.0]], "atoms": ["Zr1 0.00 0.00 0.00", "N2 0.49 -2.20 -0.20", "C3 -2.48 1.82 0.64", "N4 0.00 -0.13 2.11", "Ti5 0.84 -2.54 -2.33", "Si6 -0.02 -0.01 -2.69", "Ti7 1.79 1.92 -2.27", "C 1.66 -2.59 0.61", "C -0.67 -2.93 0.34", "H 1.43 -2.52 1.67", "H 1.95 -3.63 0.39", "H 2.53 -1.97 0.37", "H -0.47 -4.01 0.36", "H -1.55 -2.77 -0.28", "H -0.88 -2.61 1.37", "C 1.25 -0.21 2.85", "C -1.08 -0.19 3.07", "H 1.24 -1.08 3.53", "H 2.11 -0.34 2.19", "H 1.42 0.68 3.47", "H -2.05 -0.19 2.58", "H -1.05 0.65 3.77", "H -1.02 -1.11 3.67", "C 2.88 1.40 0.52", "N 1.56 1.65 -0.07", "C 1.02 2.83 0.63", "H 3.27 0.42 0.23", "H 2.84 1.46 1.62", "H 3.61 2.15 0.19", "H 0.08 3.17 0.17", "H 0.84 2.61 1.69", "H 1.72 3.67 0.56", "C -3.27 -0.41 0.43", "N -2.22 0.53 -0.03", "H -4.20 -0.28 -0.14", "H -2.97 -1.45 0.32", "H -3.53 -0.23 1.48", "H -1.83 2.60 0.24", "H -3.51 2.14 0.47", "H -2.31 1.74 1.72", "Ti -2.50 0.64 -2.19", "Si 0.40 -1.36 -4.61", "Ti -0.46 1.30 -4.69", "Si 2.25 0.75 -4.57", "Si 2.64 -0.63 -2.49", "Si 1.76 -5.00 -2.51", "Si 0.98 4.43 -2.51", "Si 1.33 -3.89 -4.61", "Si -0.84 2.60 -2.53", "Si 1.37 3.29 -4.61", "Si 3.57 -3.06 -2.43", "Si -2.82 -1.91 -2.63", "Si 4.56 1.46 -2.58", "Si -0.78 -4.85 -2.55", "Si 3.55 4.18 -2.47", "Si -2.17 -0.74 -4.61", "Si -5.40 1.13 -2.51", "Si -3.52 3.21 -2.45", "Ti -1.41 -3.38 -4.53", "Ti 3.11 -1.83 -4.65", "Ti -3.54 -4.36 -2.50", "Ti 4.06 2.83 -4.63"]}, "run_times": ["the ground state of a slab in VASP, in PBEsol and then RPBE and then r²SCAN (133 atoms): 2,681 s on 16 vCPUs (Intel Xeon).", "a core hole of a slab in VASP, in PBEsol and then RPBE and then r²SCAN, 7 runs (133 atoms): 2,991 to 5,168 s each on 16 vCPUs (AMD EPYC, Intel Xeon)."]}